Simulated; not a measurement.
{"formula": "KTl", "space_group": "P6_3/mmc", "property": "optical response and colour of a metal", "method": {"name": "r²SCAN", "program": "dft", "known_error": "In our tests on 21 metals, its reflectance near 633 nm missed the measured one by 4 percentage points in the median, but by 19 to 28 in copper, TiN and AuAl₂, and in an earlier test by 38 in VN."}, "notes": ["The spectrum is that of independent particles, without local fields or spin–orbit coupling. The free electrons' damping isn't calculated, but taken as 0.1 eV. The transitions between bands are smeared by 0.1 eV, and their lifetimes, which would smooth peaks and dips, are left out.", "A reflectance is a flat surface's at normal incidence, and the colour is that of its mirror reflection in daylight. They and ε are means over polarisations. The film is free-standing and has that mean ε, and the sunlight is AM1.5G. The sphere is far smaller than the wavelength, and a value for a range is a mean over photon energy. The dip is the lowest clear local minimum from 390 to 750 nm, and its place is only rough.", "The remaining notes are on the crystal's structure and ground state.", "A real form can lie above another if it is made at high pressure or temperature. DFT can also misrank two forms, as r²SCAN puts rutile above anatase, and hcp Co above bcc."], "caution": "Some of these results are doubtful; see the notes after them.", "values": {"unscreened_plasma_energy_of_free_electrons_eV": null, "polarisation_of_plasmon_and_onset": "none, as they are those of the mean ε", "lowest_plasmon_eV": null, "interband_onset_eV": null, "reflectance_percent": {"450 nm": 43, "550 nm": 66, "633 nm": 65, "650 nm": 64}, "permittivity_at_633_nm": {"ε1": -7.6, "ε2": 13}, "dip_in_reflectance": {"wavelength_nm": 460, "reflectance_percent": 41}, "interband_ε2": {"0.5 eV": 42, "0.75 eV": 35, "1 eV": 20, "1.25 eV": 24, "1.5 eV": 30, "2 eV": 13, "3 eV": 5.8, "5 eV": 1.7}, "plasmonic_quality_−ε1/ε2_at_633_nm": 0.57, "colour_CIELAB": {"L*": 84, "a*": -5, "b*": 18, "C*": 18}, "sunlight_absorbed_by_an_opaque_piece_percent": 44, "daylight_through_a_10_nm_film_percent": 40, "width_of_hyperbolic_range_eV": 0.0, "absorption_of_a_small_sphere_in_water_um2_per_um3": {"400 to 700 nm": 33, "700 to 1350 nm": 4.4}, "mean_interband_ε2_from_800_to_2500_nm": 31}, "structure": {"cell": {"a": 5.372, "c": 12.526}, "sites": [["K", "4f", "1/3", "2/3", 0.5913], ["Tl", "2b", 0, 0, 0.25], ["Tl", "2c", "1/3", "2/3", 0.25]], "relaxed_in": "r²SCAN", "starting_structure": "a calculated one from the Materials Project"}, "ground_state": {"method": "r²SCAN", "program": "dft", "energy_above_hull_meV_per_atom": 35, "magnetic_order": "none"}, "notes_on_the_results": {"notes": ["In this method it is a semimetal, whose few free carriers depend on how the Fermi level is smeared. Their plasma energy comes out about 0.9 eV (1.1 across c and 0.4 along c), which is too rough to count as a value, and the plasmon gets none either.", "Up to 8 eV, the mean ε₂ of the transitions between bands has local peaks of 52 at 0.6 eV, 34 at 1.4 eV, 6.8 at 2.8 eV and 3.1 at 6.3 eV. It is already over 1 at 0.3 eV, the lowest energy that is looked at, so no onset is given.", "At 633 nm, by axis, ε is −15 + 12i across c and 6.8 + 16i along c. Depending on the polarisation, it reflects 75% across c and 45% along c, a contrast of 29 points by the unrounded values.", "Between 0.5 and 5 eV, a small sphere of it in water absorbs with its most prominent peak at 4.40 eV, where its cross-section for each volume is 140 μm² per μm³ and ε is −2.5 + 2.0i for the polarisation that absorbs most. The sphere's plasmon needs ε₁ near −3.5 and a small ε₂.", "From 3.50 eV to 6.37 eV, ε₁ is negative for one polarisation and positive for another, and that is the widest of several such stretches. But to count as hyperbolic it has to be larger in size than ε₂ in both, and no such range is 0.05 eV wide. Within that stretch it comes nearest at 5.27 eV, where ε is −0.92 + 1.4i across c and 1.2 + 1.8i along c.", "The remaining notes are on the crystal's structure and ground state.", "The crystal lies 35 meV per atom above another structure of this formula, one from the Materials Project in space group Cmce.", "The ground state's bands, in r²SCAN, touch or overlap only slightly, and that functional can close a real gap.", "Spin–orbit coupling takes the ground state's density of states at the Fermi level from 0.15 to 0.07 per eV per atom."]}, "run_times": {"this_property": ["r²SCAN single point with independent-particle optics (8 atoms, 256 k-points, 128 bands, k·p interpolation between the k-points): 59 s on 4 vCPUs (AMD EPYC)."]}}